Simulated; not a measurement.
{"material": "FeB₄ on Ge(001)", "family": "metallic compounds on silicon and germanium", "design": {"semiconductor": "Ge", "face": "(001)", "contact": "FeB4"}, "name": "FeB₄ on Ge(001)", "semiconductor": "Ge", "semiconductor_face": "(001)", "contact": "FeB4", "contact_structure": "relaxed from COD 1512396", "contact_space_group": "Pnnm", "spin": "none, so any magnetic order is left out", "terminating_element": null, "segregated_element": null, "method": "Periodic cells of alternating semiconductor and contact, each with two interfaces and its own orientation of the contact, which takes the strain. The learned potential PET-MAD chose each cell's endings and arrangement. Our DFT code then relaxed all but the semiconductor's middle in r²SCAN (PAW, 480 eV). A barrier joins r²SCAN's Fermi level to the bulk's HSE06 band edges through the electrostatic potential in that middle, with spin–orbit coupling in the valence edge. It and the interface energy are means of the cell's two interfaces. The interface energy is against the bulk semiconductor and the strained contact, whose strain energy is the learned potential's, at the chemical potentials given, and against the pure element for any added atoms. A relaxation has settled once its forces are under 0.12 eV/Å and the next step promises under 0.03 eV, or once they are under 0.35 eV/Å and two steps have gained under 0.03 eV.", "check_against_measurements": {"summary": "This method failed its comparison with measurements on such contacts. Against published barriers of 12 compound contacts on Si and Ge, half of them sputtered nitrides and most with one reading, it was 0.30 eV off (root mean square). The difference between two contacts was 0.36 eV off, which is worse than the 0.26 eV of predicting none, and had the right sign in only 7 of 18 pairs that differ by 0.2 eV or more. Three of the nitrides, including the worst miss, had an amorphous layer at the interface, which the calculation lacks, but it fails without them too. SiGe and interface energies are unchecked. So these values are this method's, and aren't known to be a real contact's.", "properties": {}}, "known_limit": "In the comparison with measurements, six of the seven contacts on Ge whose electron barriers were calculated under 0.35 eV measure 0.49 to 0.60 eV. So a low calculated electron barrier on Ge, or a high one for holes, is probably not a real contact's.", "notes": ["every interface is clean and at 0 K; the search lets the outer 3 to 4 Å of each crystal mix, which for a reactive metal can take up most or all of the contact, as that may be only 11 Å thick", "the search is short and can miss the lowest arrangement, and the barriers have no image lowering or band bending", "the k-mesh is shifted to leave out the zone's centre, so states at a band's very edge aren't sampled; a negative barrier means that the Fermi level lies in the band, and its size is rough", "VASP supplied the band edges' small steps from the k-mesh to the true extrema, and the spin–orbit shift"], "electron_barrier_eV": 0.58, "hole_barrier_eV": 0.07, "hse06_band_gap_eV": 0.65, "interface_energy_J_per_m2": 1.71, "values_are": "means over the cells", "cells_without_a_result": 0, "barrier_standard_error_eV": 0.1, "barrier_standard_error_is": "from the 0.14 eV by which such a contact's cells usually scatter", "chemical_potentials_against_the_elements_eV": {"Ge": 0.0, "Fe": -0.23, "B": -0.06}, "cells": [{"contact_face": "(100)", "contact_strains_percent": [4.4, -2.0], "area_angstrom2": 96.6, "formula": "B120Fe40Ge106", "electron_barrier_eV": 0.6, "hole_barrier_eV": 0.05, "interface_energy_J_per_m2": 1.39, "k_mesh": [4, 4, 1], "largest_force_eV_per_angstrom": 0.148, "relaxation_settled": true, "thickest_mixed_layer_angstrom": 0.4, "contact_atoms": 160, "contact_atoms_over_3.6_angstrom_from_the_semiconductors": 95, "structure_from_the_learned_potential": {"lattice_angstrom": [[4.013, 8.027, 0.0], [-8.027, 8.027, 0.0], [-3.89, 4.251, 37.139]], "species": ["B", "B", "B", "B", "B", "B", "Fe", "Fe", "Fe", "Fe", "Fe", "Fe", "B", "B", "B", "B", "B", "B", "B", "B", "B", "B", "B", "B", "B", "B", "B", "B", "B", "B", "B", "B", "B", "B", "B", "B", "Fe", "Fe", "Fe", "Fe", "Fe", "Fe", "Ge", "Ge", "Ge", "Fe", "Ge", "Fe", "Ge", "Ge", "Ge", "Ge", "Ge", "Ge", "Ge", "Ge", "Ge", "Ge", "Ge", "Ge", "Ge", "Ge", "Ge", "Ge", "Ge", "Ge", "Ge", "Ge", "Ge", "Ge", "Ge", "Ge", "Ge", "Ge", "Ge", "Ge", "Ge", "Ge", "Ge", "Ge", "Ge", "Ge", "Ge", "Ge", "Ge", "Ge", "Ge", "Ge", "Ge", "Ge", "Ge", "Ge", "Ge", "Ge", "Ge", "Ge", "Ge", "Ge", "Ge", "Ge", "Ge", "Ge", "Ge", "Ge", "Ge", "Ge", "Ge", "Ge", "Ge", "Ge", "Ge", "Ge", "Ge", "Ge", "Ge", "Ge", "Ge", "Ge", "Ge", "Ge", "Ge", "Ge", "Ge", "Ge", "Ge", "Ge", "Ge", "Ge", "Ge", "Ge", "Ge", "Ge", "Ge", "Ge", "Ge", "Ge", "Ge", "Ge", "Ge", "Ge", "Ge", "Ge", "Ge", "Ge", "Ge", "Ge", "Ge", "Fe", "Ge", "Ge", "Ge", "Fe", "Fe", "Fe", "Fe", "Fe", "Fe", "Fe", "B", "B", "B", "B", "B", "B", "B", "B", "B", "B", "B", "B", "B", "B", "B", "B", "B", "B", "B", "B", "B", "B", "B", "B", "Fe", "Fe", "Fe", "Fe", "Fe", "Fe", "B", "B", "B", "B", "B", "B", "B", "B", "B", "B", "B", "B", "B", "B", "B", "B", "B", "B", "B", "B", "B", "B", "B", "B", "Fe", "Fe", "Fe", "Fe", "Fe", "Fe", "B", "B", "B", "B", "B", "B", "B", "B", "B", "B", "B", "B", "B", "B", "B", "B", "B", "B", "B", "B", "B", "B", "B", "B", "Fe", "Fe", "Fe", "Fe", "Fe", "Fe", "B", "B", "B", "B", "B", "B", "B", "B", "B", "B", "B", "B", "B", "B", "B", "B", "B", "B"], "cartesian_positions_angstrom": [[0.602, 6.504, -16.803], [-4.11, 9.165, -16.788], [-0.742, 3.812, -16.757], [-2.74, 11.884, -16.757], [1.926, 9.191, -16.707], [-5.412, 6.508, -16.683], [-5.847, 10.067, -16.088], [-4.436, 12.9, -16.055], [-1.148, 7.483, -16.043], [-2.478, 4.777, -15.998], [0.223, 10.146, -15.977], [-7.16, 7.479, -15.943], [1.821, 5.79, -15.284], [0.472, 3.12, -15.265], [-2.852, 8.46, -15.177], [-4.204, 5.822, -15.164], [-1.501, 11.138, -15.151], [3.17, 8.449, -15.097], [0.31, 6.613, -14.974], [-4.341, 9.335, -14.935], [-5.989, 11.972, -14.913], [-1.008, 3.971, -14.868], [-2.981, 12.011, -14.861], [-5.7, 6.644, -14.776], [1.721, 9.319, -14.75], [-4.542, 11.145, -14.747], [0.041, 11.957, -14.683], [-1.312, 9.273, -14.654], [-2.654, 6.64, -14.625], [0.166, 8.434, -14.632], [-1.201, 5.791, -14.647], [-7.278, 9.317, -14.564], [-4.687, 14.565, -14.524], [-5.855, 8.493, -14.5], [-2.51, 3.083, -14.485], [-3.25, 13.748, -14.362], [0.517, 4.861, -13.984], [-2.899, 10.198, -13.919], [1.716, 7.372, -13.835], [-1.48, 12.899, -13.815], [-0.718, 2.25, -13.791], [-4.223, 7.649, -13.768], [-5.732, 11.634, -12.847], [-0.341, 8.295, -12.573], [-3.656, 3.984, -12.564], [-6.399, 9.252, -12.514], [3.562, 8.178, -12.424], [-4.582, 13.94, -12.392], [-2.439, 6.981, -12.313], [-1.111, 4.327, -12.306], [-3.166, 12.071, -12.273], [-6.188, 6.725, -12.107], [0.925, 6.096, -11.912], [-3.909, 9.383, -11.865], [-0.235, 2.321, -11.174], [-0.062, 10.128, -11.086], [2.613, 5.959, -10.125], [-5.955, 9.869, -10.107], [-2.224, 10.09, -9.96], [-2.801, 6.127, -9.923], [-5.346, 6.102, -9.831], [1.898, 9.942, -9.693], [-5.943, 12.002, -8.738], [-2.021, 12.109, -8.538], [-2.09, 8.059, -8.521], [2.06, 7.83, -8.529], [-2.086, 4.088, -8.535], [-5.958, 8.028, -8.463], [0.042, 4.04, -7.242], [-0.012, 7.948, -7.16], [-4.046, 12.071, -7.143], [-3.991, 16.045, -7.088], [-0.032, 12.014, -7.061], [-4.005, 8.096, -7.0], [0.002, 2.044, -5.724], [0.004, 5.98, -5.702], [0.004, 9.974, -5.696], [-4.02, 6.026, -5.662], [-4.008, 10.106, -5.649], [-4.015, 14.047, -5.675], [-6.02, 6.02, -4.257], [-6.02, 10.033, -4.257], [2.007, 6.02, -4.257], [-2.007, 2.007, -4.257], [-2.007, 6.02, -4.257], [-2.007, 10.033, -4.257], [-6.02, 8.027, -2.838], [-6.02, 12.04, -2.838], [2.007, 8.027, -2.838], [-2.007, 4.013, -2.838], [-2.007, 8.027, -2.838], [-2.007, 12.04, -2.838], [-4.013, 4.013, -1.419], [-4.013, 8.027, -1.419], [-4.013, 12.04, -1.419], [0.0, 0.0, -1.419], [0.0, 4.013, -1.419], [0.0, 8.027, -1.419], [-4.013, 6.02, 0.0], [-4.013, 10.033, 0.0], [-4.013, 14.047, 0.0], [0.0, 2.007, 0.0], [0.0, 6.02, 0.0], [0.0, 10.033, 0.0], [-2.007, 2.007, 1.419], [-2.007, 6.02, 1.419], [-2.007, 10.033, 1.419], [-6.02, 6.02, 1.419], [-6.02, 10.033, 1.419], [2.007, 6.02, 1.419], [-2.007, 4.013, 2.838], [-2.007, 8.027, 2.838], [-2.007, 12.04, 2.838], [-6.02, 8.027, 2.838], [-6.02, 12.04, 2.838], [2.007, 8.027, 2.838], [0.0, 0.0, 4.257], [0.0, 4.013, 4.257], [0.0, 8.027, 4.257], [-4.013, 4.013, 4.257], [-4.013, 8.027, 4.257], [-4.013, 12.04, 4.257], [-0.043, 2.009, 5.68], [0.08, 6.019, 5.629], [-0.057, 10.019, 5.735], [-4.018, 6.029, 5.67], [-4.004, 10.033, 5.7], [-3.988, 14.046, 5.72], [-1.938, 6.009, 6.953], [-6.04, 10.068, 7.068], [2.013, 5.988, 7.144], [1.97, 9.942, 7.138], [-1.971, 14.027, 7.177], [-2.07, 10.077, 7.26], [-2.011, 4.03, 8.353], [-6.181, 8.092, 8.494], [-2.096, 7.892, 8.494], [-5.934, 12.005, 8.578], [1.942, 7.944, 8.648], [-1.974, 12.106, 8.8], [-0.055, 3.823, 9.773], [-3.818, 4.202, 10.049], [-0.365, 8.105, 10.216], [-4.051, 12.646, 10.217], [-3.895, 15.876, 10.293], [-3.164, 6.595, 10.418], [-4.881, 8.584, 10.528], [1.834, 7.868, 11.002], [-3.158, 10.377, 11.027], [0.496, 5.749, 11.146], [-1.295, 2.131, 11.167], [-4.986, 6.689, 12.062], [-3.8, 14.462, 12.189], [-3.039, 3.693, 12.25], [-0.358, 9.085, 12.284], [-1.673, 6.492, 12.287], [-5.027, 11.824, 12.318], [-6.443, 9.017, 12.326], [-0.723, 12.723, 12.889], [2.601, 7.341, 12.932], [-2.079, 10.036, 12.968], [1.29, 4.713, 13.019], [1.183, 8.221, 13.043], [-3.377, 7.359, 13.068], [-0.06, 1.962, 13.093], [-2.23, 13.518, 13.061], [-3.549, 10.87, 13.146], [-3.257, 5.572, 13.131], [-0.178, 5.566, 13.182], [-1.512, 2.842, 13.185], [-0.557, 10.924, 13.17], [-6.572, 10.907, 13.194], [-4.862, 8.271, 13.209], [-1.876, 8.252, 13.259], [-5.23, 13.585, 13.306], [-7.904, 8.172, 13.368], [-6.407, 7.299, 13.52], [-1.729, 4.701, 13.558], [-5.1, 10.059, 13.597], [-3.745, 12.725, 13.607], [0.927, 10.067, 13.638], [-0.383, 7.403, 13.655], [-1.997, 11.794, 14.384], [0.016, 3.712, 14.433], [-3.359, 9.049, 14.44], [-4.709, 6.309, 14.472], [1.366, 6.452, 14.492], [2.641, 8.953, 14.498], [-0.278, 10.765, 15.123], [-6.308, 10.768, 15.156], [-2.961, 5.402, 15.151], [-1.622, 8.1, 15.174], [-4.958, 13.449, 15.188], [-7.693, 8.088, 15.26], [-4.855, 9.928, 15.446], [-3.505, 12.596, 15.455], [-0.173, 7.259, 15.478], [-6.224, 7.242, 15.407], [1.166, 9.917, 15.453], [-1.509, 4.576, 15.405], [-1.829, 9.94, 15.552], [-4.501, 4.552, 15.564], [2.832, 7.233, 15.645], [-3.184, 7.235, 15.552], [0.157, 1.904, 15.549], [1.507, 4.582, 15.565], [-3.3, 10.766, 15.906], [-1.965, 13.429, 15.936], [1.36, 8.092, 15.967], [-4.657, 8.077, 15.904], [-1.296, 2.733, 15.907], [0.04, 5.412, 15.918], [-0.37, 9.099, 16.672], [-3.037, 3.714, 16.645], [-3.717, 14.422, 16.678], [-1.714, 6.397, 16.651], [-6.396, 9.077, 16.643], [-5.048, 11.761, 16.653], [-2.119, 10.076, 17.39], [-0.784, 12.732, 17.388], [2.556, 7.39, 17.451], [-3.461, 7.38, 17.394], [-0.106, 2.037, 17.399], [1.222, 4.713, 17.407], [-3.578, 10.911, 17.748], [-2.244, 13.582, 17.746], [1.096, 8.242, 17.775], [-4.922, 8.223, 17.733], [-1.567, 2.876, 17.733], [-0.24, 5.556, 17.751], [-1.911, 8.232, 17.799], [-0.568, 10.919, 17.823], [-5.259, 13.583, 17.839], [-3.252, 5.545, 17.808], [-7.921, 8.234, 17.827], [-6.587, 10.905, 17.81], [-5.129, 10.058, 18.156], [-3.792, 12.745, 18.17], [-0.454, 7.395, 18.17], [-6.464, 7.384, 18.172], [0.9, 10.083, 18.174], [-1.791, 4.694, 18.152], [-3.383, 9.07, 18.897], [-2.04, 11.776, 18.91], [1.295, 6.408, 18.927], [-4.727, 6.38, 18.908], [2.657, 9.084, 18.92], [-0.038, 3.708, 18.908], [-1.626, 8.077, 19.62], [-0.278, 10.781, 19.643], [-4.987, 13.438, 19.664], [-2.989, 5.382, 19.63], [-7.648, 8.083, 19.658], [-6.316, 10.749, 19.64], [-4.852, 9.904, 19.997], [-3.514, 12.603, 20.004], [-0.176, 7.256, 20.028], [-6.186, 7.23, 20.01], [1.203, 9.944, 20.001], [-1.522, 4.524, 19.982], [-1.816, 9.926, 20.056], [-4.525, 4.56, 20.167], [2.849, 7.241, 20.138], [-3.178, 7.221, 20.073], [0.176, 1.894, 20.134], [1.488, 4.56, 20.112]]}, "structure_relaxed_in_r2scan": {"lattice_angstrom": [[4.013, 8.027, 0.0], [-8.027, 8.027, 0.0], [-3.819, 4.185, 37.066]], "species": ["B", "B", "B", "B", "B", "B", "Fe", "Fe", "Fe", "Fe", "Fe", "Fe", "B", "B", "B", "B", "B", "B", "B", "B", "B", "B", "B", "B", "B", "B", "B", "B", "B", "B", "B", "B", "B", "B", "B", "B", "Fe", "Fe", "Fe", "Fe", "Fe", "Fe", "Ge", "Ge", "Ge", "Fe", "Ge", "Fe", "Ge", "Ge", "Ge", "Ge", "Ge", "Ge", "Ge", "Ge", "Ge", "Ge", "Ge", "Ge", "Ge", "Ge", "Ge", "Ge", "Ge", "Ge", "Ge", "Ge", "Ge", "Ge", "Ge", "Ge", "Ge", "Ge", "Ge", "Ge", "Ge", "Ge", "Ge", "Ge", "Ge", "Ge", "Ge", "Ge", "Ge", "Ge", "Ge", "Ge", "Ge", "Ge", "Ge", "Ge", "Ge", "Ge", "Ge", "Ge", "Ge", "Ge", "Ge", "Ge", "Ge", "Ge", "Ge", "Ge", "Ge", "Ge", "Ge", "Ge", "Ge", "Ge", "Ge", "Ge", "Ge", "Ge", "Ge", "Ge", "Ge", "Ge", "Ge", "Ge", "Ge", "Ge", "Ge", "Ge", "Ge", "Ge", "Ge", "Ge", "Ge", "Ge", "Ge", "Ge", "Ge", "Ge", "Ge", "Ge", "Ge", "Ge", "Ge", "Ge", "Ge", "Ge", "Ge", "Ge", "Ge", "Ge", "Ge", "Fe", "Ge", "Ge", "Ge", "Fe", "Fe", "Fe", "Fe", "Fe", "Fe", "Fe", "B", "B", "B", "B", "B", "B", "B", "B", "B", "B", "B", "B", "B", "B", "B", "B", "B", "B", "B", "B", "B", "B", "B", "B", "Fe", "Fe", "Fe", "Fe", "Fe", "Fe", "B", "B", "B", "B", "B", "B", "B", "B", "B", "B", "B", "B", "B", "B", "B", "B", "B", "B", "B", "B", "B", "B", "B", "B", "Fe", "Fe", "Fe", "Fe", "Fe", "Fe", "B", "B", "B", "B", "B", "B", "B", "B", "B", "B", "B", "B", "B", "B", "B", "B", "B", "B", "B", "B", "B", "B", "B", "B", "Fe", "Fe", "Fe", "Fe", "Fe", "Fe", "B", "B", "B", "B", "B", "B", "B", "B", "B", "B", "B", "B", "B", "B", "B", "B", "B", "B"], "cartesian_positions_angstrom": [[0.538, 6.577, -16.767], [-4.168, 9.245, -16.752], [-0.804, 3.895, -16.712], [-2.803, 11.947, -16.729], [1.87, 9.26, -16.713], [-5.476, 6.593, -16.678], [-5.882, 10.162, -16.048], [-4.516, 12.904, -16.034], [-1.188, 7.55, -16.01], [-2.535, 4.844, -15.96], [0.163, 10.198, -15.974], [-7.192, 7.562, -15.942], [1.778, 5.854, -15.216], [0.414, 3.177, -15.179], [-2.886, 8.514, -15.082], [-4.242, 5.884, -15.102], [-1.548, 11.198, -15.102], [3.126, 8.502, -15.089], [0.263, 6.673, -14.904], [-4.391, 9.406, -14.845], [-6.048, 12.034, -14.843], [-1.07, 4.024, -14.759], [-3.042, 12.072, -14.804], [-5.749, 6.722, -14.741], [1.652, 9.383, -14.746], [-4.596, 11.205, -14.654], [-0.01, 12.012, -14.652], [-1.34, 9.326, -14.593], [-2.7, 6.695, -14.568], [0.124, 8.485, -14.629], [-1.26, 5.858, -14.565], [-7.337, 9.368, -14.53], [-4.72, 14.642, -14.545], [-5.907, 8.551, -14.454], [-2.58, 3.139, -14.457], [-3.292, 13.831, -14.416], [0.462, 4.937, -13.935], [-2.919, 10.277, -13.88], [1.71, 7.495, -13.819], [-1.527, 12.983, -13.77], [-0.832, 2.218, -13.776], [-4.282, 7.683, -13.701], [-5.798, 11.71, -12.785], [-0.403, 8.368, -12.59], [-3.667, 4.01, -12.547], [-6.435, 9.28, -12.489], [3.517, 8.232, -12.336], [-4.573, 14.014, -12.387], [-2.45, 6.99, -12.319], [-1.13, 4.315, -12.222], [-3.245, 12.097, -12.249], [-6.209, 6.78, -12.056], [0.972, 6.121, -11.914], [-3.919, 9.476, -11.74], [-0.135, 2.354, -11.121], [-0.048, 10.145, -11.07], [2.564, 6.004, -10.076], [-5.902, 9.893, -10.017], [-2.176, 10.009, -9.892], [-2.819, 6.116, -9.899], [-5.374, 6.103, -9.811], [1.937, 9.94, -9.696], [-5.948, 12.03, -8.693], [-2.043, 12.09, -8.549], [-2.066, 8.008, -8.466], [2.053, 7.858, -8.48], [-2.08, 4.082, -8.538], [-5.966, 8.017, -8.415], [0.028, 4.054, -7.225], [0.001, 7.944, -7.112], [-4.04, 12.08, -7.12], [-3.994, 16.051, -7.053], [-0.04, 12.014, -7.078], [-4.001, 8.083, -6.978], [0.0, 2.054, -5.717], [0.005, 5.978, -5.678], [0.002, 9.987, -5.691], [-4.024, 6.013, -5.661], [-4.005, 10.101, -5.643], [-4.017, 14.05, -5.659], [-6.02, 6.02, -4.257], [-6.02, 10.033, -4.257], [2.007, 6.02, -4.257], [-2.007, 2.007, -4.257], [-2.007, 6.02, -4.257], [-2.007, 10.033, -4.257], [-6.02, 8.027, -2.838], [-6.02, 12.04, -2.838], [2.007, 8.027, -2.838], [-2.007, 4.013, -2.838], [-2.007, 8.027, -2.838], [-2.007, 12.04, -2.838], [-4.013, 4.013, -1.419], [-4.013, 8.027, -1.419], [-4.013, 12.04, -1.419], [0.0, 0.0, -1.419], [0.0, 4.013, -1.419], [0.0, 8.027, -1.419], [-4.013, 6.02, 0.0], [-4.013, 10.033, 0.0], [-4.013, 14.047, 0.0], [0.0, 2.007, 0.0], [0.0, 6.02, 0.0], [0.0, 10.033, 0.0], [-2.007, 2.007, 1.419], [-2.007, 6.02, 1.419], [-2.007, 10.033, 1.419], [-6.02, 6.02, 1.419], [-6.02, 10.033, 1.419], [2.007, 6.02, 1.419], [-2.007, 4.013, 2.838], [-2.007, 8.027, 2.838], [-2.007, 12.04, 2.838], [-6.02, 8.027, 2.838], [-6.02, 12.04, 2.838], [2.007, 8.027, 2.838], [0.0, 0.0, 4.257], [0.0, 4.013, 4.257], [0.0, 8.027, 4.257], [-4.013, 4.013, 4.257], [-4.013, 8.027, 4.257], [-4.013, 12.04, 4.257], [-0.021, 2.006, 5.666], [0.079, 6.023, 5.618], [-0.051, 10.013, 5.732], [-4.041, 6.036, 5.647], [-3.995, 10.028, 5.68], [-4.0, 14.048, 5.712], [-1.958, 6.0, 6.899], [-6.015, 10.074, 7.045], [2.003, 5.986, 7.146], [1.994, 9.929, 7.113], [-1.983, 14.055, 7.158], [-2.072, 10.102, 7.242], [-1.991, 4.032, 8.291], [-6.22, 8.122, 8.489], [-2.047, 7.893, 8.426], [-5.92, 11.99, 8.568], [1.952, 7.95, 8.649], [-1.972, 12.149, 8.768], [-0.056, 3.833, 9.735], [-3.787, 4.219, 9.978], [-0.41, 8.076, 10.231], [-4.029, 12.674, 10.189], [-3.864, 16.118, 10.418], [-3.151, 6.606, 10.311], [-4.851, 8.513, 10.51], [1.823, 7.869, 10.995], [-3.294, 10.4, 11.011], [0.509, 5.738, 11.131], [-1.399, 2.206, 11.116], [-4.904, 6.66, 12.082], [-3.764, 14.466, 12.199], [-3.038, 3.691, 12.229], [-0.334, 9.066, 12.286], [-1.659, 6.498, 12.26], [-5.033, 11.807, 12.305], [-6.427, 9.018, 12.286], [-0.726, 12.713, 12.788], [2.616, 7.335, 12.877], [-2.083, 10.033, 12.903], [1.284, 4.713, 12.986], [1.206, 8.22, 13.021], [-3.36, 7.375, 13.066], [-0.065, 1.969, 13.014], [-2.204, 13.506, 12.982], [-3.527, 10.874, 13.131], [-3.271, 5.574, 13.072], [-0.163, 5.564, 13.166], [-1.497, 2.831, 13.157], [-0.563, 10.906, 13.129], [-6.582, 10.898, 13.136], [-4.839, 8.281, 13.158], [-1.863, 8.261, 13.232], [-5.219, 13.578, 13.237], [-7.885, 8.18, 13.319], [-6.386, 7.298, 13.51], [-1.743, 4.708, 13.547], [-5.092, 10.061, 13.58], [-3.721, 12.727, 13.567], [0.931, 10.067, 13.62], [-0.375, 7.403, 13.632], [-1.976, 11.789, 14.388], [0.024, 3.696, 14.413], [-3.335, 9.052, 14.421], [-4.704, 6.281, 14.501], [1.396, 6.483, 14.467], [2.648, 8.936, 14.478], [-0.258, 10.758, 15.111], [-6.291, 10.762, 15.126], [-2.941, 5.395, 15.115], [-1.604, 8.105, 15.16], [-4.947, 13.457, 15.172], [-7.664, 8.077, 15.224], [-4.843, 9.92, 15.402], [-3.498, 12.603, 15.403], [-0.163, 7.254, 15.432], [-6.206, 7.233, 15.373], [1.179, 9.919, 15.416], [-1.502, 4.569, 15.355], [-1.811, 9.933, 15.522], [-4.475, 4.546, 15.538], [2.861, 7.225, 15.622], [-3.174, 7.218, 15.499], [0.177, 1.889, 15.52], [1.524, 4.57, 15.516], [-3.287, 10.77, 15.842], [-1.95, 13.424, 15.896], [1.379, 8.096, 15.924], [-4.645, 8.073, 15.848], [-1.285, 2.736, 15.856], [0.051, 5.412, 15.851], [-0.35, 9.082, 16.653], [-3.015, 3.705, 16.634], [-3.694, 14.415, 16.668], [-1.689, 6.395, 16.628], [-6.371, 9.074, 16.633], [-5.03, 11.748, 16.63], [-2.078, 10.052, 17.384], [-0.743, 12.707, 17.387], [2.6, 7.372, 17.445], [-3.421, 7.359, 17.383], [-0.066, 2.014, 17.395], [1.267, 4.691, 17.395], [-3.545, 10.899, 17.686], [-2.206, 13.564, 17.701], [1.133, 8.233, 17.732], [-4.883, 8.211, 17.679], [-1.533, 2.865, 17.686], [-0.201, 5.549, 17.687], [-1.881, 8.216, 17.79], [-0.529, 10.906, 17.812], [-5.22, 13.567, 17.829], [-3.215, 5.534, 17.796], [-7.883, 8.224, 17.828], [-6.556, 10.895, 17.801], [-5.092, 10.036, 18.103], [-3.75, 12.716, 18.104], [-0.416, 7.371, 18.107], [-6.421, 7.366, 18.113], [0.937, 10.062, 18.125], [-1.745, 4.681, 18.09], [-3.362, 9.07, 18.855], [-2.019, 11.753, 18.865], [1.322, 6.395, 18.879], [-4.701, 6.381, 18.86], [2.677, 9.084, 18.883], [-0.015, 3.707, 18.866], [-1.62, 8.074, 19.611], [-0.27, 10.774, 19.646], [-4.982, 13.438, 19.661], [-2.977, 5.402, 19.629], [-7.642, 8.086, 19.662], [-6.307, 10.757, 19.644], [-4.84, 9.903, 19.971], [-3.499, 12.592, 19.958], [-0.155, 7.237, 19.972], [-6.165, 7.234, 19.977], [1.208, 9.933, 19.988], [-1.498, 4.546, 19.946], [-1.811, 9.918, 20.052], [-4.511, 4.55, 20.135], [2.856, 7.238, 20.123], [-3.175, 7.221, 20.082], [0.184, 1.899, 20.134], [1.492, 4.547, 20.126]]}}, {"contact_face": "(010)", "contact_strains_percent": [-0.2, -0.6], "area_angstrom2": 80.5, "formula": "B144Fe44Ge79", "electron_barrier_eV": 0.56, "hole_barrier_eV": 0.09, "interface_energy_J_per_m2": 2.03, "depth_of_the_deepest_atom_whose_bonding_differs_from_the_bulks_angstrom": 4.1, "k_mesh": [4, 4, 1], "largest_force_eV_per_angstrom": 0.108, "relaxation_settled": true, "thickest_mixed_layer_angstrom": 0.3, "contact_atoms": 188, "contact_atoms_over_3.6_angstrom_from_the_semiconductors": 133, "structure_from_the_learned_potential": {"lattice_angstrom": [[4.013, 8.027, 0.0], [-8.027, 4.013, 0.0], [-0.086, 4.287, 39.01]], "species": ["B", "B", "B", "B", "B", "B", "Fe", "Fe", "Fe", "Fe", "Fe", "Fe", "B", "B", "B", "B", "B", "B", "B", "B", "B", "B", "B", "B", "B", "B", "B", "B", "B", "B", "B", "B", "B", "B", "B", "B", "Fe", "Fe", "Fe", "Fe", "Fe", "Fe", "Ge", "Ge", "Ge", "Ge", "Fe", "Ge", "Ge", "Ge", "Ge", "Ge", "Ge", "Ge", "Ge", "Ge", "Ge", "Ge", "Ge", "Ge", "Ge", "Ge", "Ge", "Ge", "Ge", "Ge", "Ge", "Ge", "Ge", "Ge", "Ge", "Ge", "Ge", "Ge", "Ge", "Ge", "Ge", "Ge", "Ge", "Ge", "Ge", "Ge", "Ge", "Ge", "Ge", "Ge", "Ge", "Ge", "Ge", "Ge", "Ge", "Ge", "Ge", "Ge", "Ge", "Ge", "Ge", "Ge", "Ge", "Ge", "Ge", "Ge", "Ge", "Ge", "Ge", "Ge", "Ge", "Ge", "Ge", "Ge", "Ge", "Ge", "Ge", "Ge", "Ge", "Ge", "Ge", "Ge", "Ge", "Ge", "Ge", "Ge", "Fe", "Fe", "Fe", "Fe", "Fe", "Fe", "Fe", "B", "B", "B", "B", "B", "B", "B", "B", "B", "B", "B", "B", "B", "B", "B", "B", "B", "B", "B", "B", "B", "B", "B", "B", "Fe", "Fe", "Fe", "Fe", "Fe", "Fe", "B", "B", "B", "B", "B", "B", "B", "B", "B", "B", "B", "B", "B", "B", "B", "B", "B", "B", "B", "B", "B", "B", "B", "B", "Fe", "Fe", "Fe", "Fe", "Fe", "Fe", "B", "B", "B", "B", "B", "B", "B", "B", "B", "B", "B", "B", "B", "B", "B", "B", "B", "B", "B", "B", "B", "B", "B", "B", "Fe", "Fe", "Fe", "Fe", "Fe", "Fe", "B", "B", "B", "B", "B", "B", "B", "B", "B", "B", "B", "B", "B", "B", "B", "B", "B", "B", "B", "B", "B", "B", "B", "B", "Fe", "Fe", "Fe", "Fe", "Fe", "Fe", "B", "B", "B", "B", "B", "B", "B", "B", "B", "B", "B", "B", "B", "B", "B", "B", "B", "B"], "cartesian_positions_angstrom": [[-6.28, 4.189, -14.214], [-4.954, 6.877, -14.211], [-3.64, 9.561, -14.218], [-2.256, 2.173, -14.183], [-0.933, 4.858, -14.156], [0.423, 7.525, -14.147], [1.084, 2.19, -13.511], [2.426, 4.852, -13.507], [-2.94, 4.172, -13.486], [3.772, 7.541, -13.502], [-0.258, 9.528, -13.484], [-1.579, 6.86, -13.449], [1.801, 6.847, -12.782], [-4.912, 3.49, -12.759], [-3.543, 6.148, -12.727], [-0.872, 1.499, -12.771], [0.445, 4.174, -12.719], [-2.177, 8.835, -12.663], [-6.55, 4.336, -12.574], [-3.867, 9.677, -12.562], [-2.535, 2.299, -12.531], [-5.206, 7.012, -12.541], [-1.236, 4.996, -12.481], [0.14, 7.663, -12.448], [0.179, 2.653, -11.712], [1.477, 5.338, -11.691], [2.908, 8.014, -11.706], [-2.53, 7.33, -11.677], [-1.138, 9.969, -11.634], [-6.166, 5.831, -11.652], [-3.853, 4.591, -11.618], [-4.87, 8.498, -11.62], [-3.528, 11.184, -11.606], [-2.27, 3.8, -11.571], [0.434, 9.186, -11.552], [-0.829, 6.485, -11.501], [-4.297, 6.529, -10.94], [1.231, 7.292, -10.908], [-5.719, 3.852, -10.906], [-0.426, 4.44, -10.869], [-3.03, 9.3, -10.874], [-1.627, 1.842, -10.868], [-3.728, 2.831, -10.02], [2.6, 5.541, -9.842], [-2.166, 6.4, -9.784], [0.892, 1.874, -9.804], [3.745, 7.744, -9.802], [1.636, 8.379, -8.857], [-1.674, 4.113, -8.717], [-6.154, 3.098, -8.618], [-2.117, 8.513, -8.465], [-5.993, 7.704, -8.395], [-4.009, 4.002, -7.282], [3.84, 7.932, -7.252], [-0.074, 8.184, -7.106], [-3.99, 7.955, -6.982], [0.069, 4.024, -6.979], [0.035, 10.136, -5.673], [-3.99, 5.93, -5.674], [-4.07, 10.029, -5.689], [-0.008, 1.922, -5.723], [0.009, 6.109, -5.698], [2.007, 6.02, -4.257], [-2.007, 2.007, -4.257], [-2.007, 6.02, -4.257], [-2.007, 10.033, -4.257], [-6.02, 6.02, -4.257], [2.007, 8.027, -2.838], [-2.007, 4.013, -2.838], [-2.007, 8.027, -2.838], [-6.02, 4.013, -2.838], [-6.02, 8.027, -2.838], [-4.013, 8.027, -1.419], [0.0, 0.0, -1.419], [0.0, 4.013, -1.419], [0.0, 8.027, -1.419], [-4.013, 4.013, -1.419], [-4.013, 10.033, 0.0], [0.0, 2.007, 0.0], [0.0, 6.02, 0.0], [0.0, 10.033, 0.0], [-4.013, 6.02, 0.0], [-2.007, 6.02, 1.419], [-2.007, 10.033, 1.419], [-6.02, 6.02, 1.419], [2.007, 6.02, 1.419], [-2.007, 2.007, 1.419], [-2.007, 8.027, 2.838], [-6.02, 4.013, 2.838], [-6.02, 8.027, 2.838], [2.007, 8.027, 2.838], [-2.007, 4.013, 2.838], [0.0, 4.013, 4.257], [0.0, 8.027, 4.257], [-4.013, 4.013, 4.257], [-4.013, 8.027, 4.257], [0.0, 0.0, 4.257], [0.028, 6.059, 5.701], [0.007, 10.011, 5.733], [-4.057, 6.017, 5.621], [-3.996, 10.047, 5.733], [-0.015, 1.979, 5.662], [-2.074, 6.139, 7.003], [-6.034, 5.839, 7.051], [-1.97, 2.01, 7.144], [2.03, 6.173, 7.2], [-1.985, 9.998, 7.234], [-6.064, 7.937, 8.213], [-2.08, 4.141, 8.326], [-2.101, 7.953, 8.681], [-5.978, 3.949, 8.713], [2.133, 8.28, 8.924], [-0.006, 4.397, 9.522], [-4.336, 8.071, 9.888], [-3.861, 3.943, 9.991], [-7.803, 4.35, 10.397], [-0.704, 7.083, 10.599], [0.926, 9.606, 10.846], [2.44, 5.974, 10.924], [-3.83, 6.053, 11.346], [-0.609, 2.907, 11.362], [-2.311, 9.821, 11.57], [0.387, 5.259, 11.623], [-2.867, 3.553, 12.414], [-5.65, 7.987, 12.449], [-0.453, 8.64, 12.45], [-4.199, 11.018, 12.456], [-7.109, 5.437, 12.472], [-1.73, 6.188, 12.527], [-2.488, 1.481, 13.053], [-1.051, 4.268, 13.1], [0.246, 6.761, 13.103], [-5.114, 6.139, 13.126], [-6.334, 3.486, 13.138], [-3.793, 8.922, 13.144], [1.886, 5.949, 13.112], [0.589, 3.401, 13.19], [-4.788, 2.647, 13.212], [-2.261, 8.076, 13.225], [-0.879, 0.734, 13.194], [-3.456, 5.352, 13.316], [0.576, 8.288, 14.02], [-2.058, 2.998, 14.035], [-6.108, 4.993, 14.058], [-4.729, 7.665, 14.066], [-3.469, 10.417, 14.135], [-0.763, 5.698, 14.122], [2.861, 7.219, 14.195], [-3.734, 3.804, 14.263], [1.65, 4.469, 14.304], [0.24, 1.821, 14.306], [-1.068, 9.143, 14.33], [-2.443, 6.533, 14.347], [0.994, 6.453, 15.022], [-1.732, 1.131, 15.017], [-0.348, 3.824, 15.024], [-4.399, 5.792, 15.057], [-5.703, 3.134, 15.074], [-3.058, 8.524, 15.08], [-2.362, 3.134, 15.703], [0.295, 8.477, 15.704], [-5.039, 7.812, 15.73], [-6.386, 5.136, 15.738], [-3.641, 10.474, 15.802], [-1.036, 5.815, 15.771], [1.366, 4.612, 15.973], [-2.683, 6.645, 16.002], [0.007, 1.945, 15.969], [-3.984, 3.942, 15.965], [2.73, 7.278, 15.918], [-1.327, 9.299, 15.992], [0.023, 6.964, 16.678], [-4.018, 8.967, 16.714], [-1.331, 4.284, 16.681], [-5.355, 6.294, 16.693], [-2.682, 1.609, 16.666], [-6.661, 3.628, 16.71], [1.667, 6.14, 16.959], [-2.369, 8.151, 16.994], [0.31, 3.465, 16.97], [-3.709, 5.467, 16.981], [-1.034, 0.783, 16.952], [-5.023, 2.794, 16.986], [-5.705, 8.141, 17.662], [-1.687, 6.14, 17.669], [-7.046, 5.47, 17.662], [-3.024, 3.46, 17.65], [-4.366, 10.832, 17.655], [-0.35, 8.809, 17.661], [0.332, 6.804, 18.336], [-3.681, 8.803, 18.358], [-1.008, 4.123, 18.335], [-5.019, 6.13, 18.346], [-2.35, 1.449, 18.324], [-6.351, 3.46, 18.359], [1.974, 5.986, 18.619], [-2.035, 7.986, 18.642], [0.633, 3.306, 18.626], [-3.376, 5.31, 18.633], [-0.714, 0.634, 18.616], [-4.709, 2.634, 18.637], [-0.698, 5.643, 19.305], [-4.717, 7.648, 19.312], [-2.039, 2.966, 19.299], [-6.056, 4.979, 19.312], [0.639, 8.32, 19.304], [-3.379, 10.33, 19.308], [1.668, 4.461, 19.602], [-2.343, 6.464, 19.615], [0.326, 1.784, 19.605], [-3.678, 3.788, 19.61], [3.005, 7.139, 19.603], [-1.003, 9.141, 19.615], [0.988, 6.474, 20.274], [-3.028, 8.48, 20.288], [-0.353, 3.796, 20.275], [-4.367, 5.801, 20.286], [-1.69, 1.122, 20.274], [-5.702, 3.13, 20.289], [-1.042, 5.814, 20.953], [-5.049, 7.815, 20.96], [-2.38, 3.137, 20.95], [-6.387, 5.14, 20.963], [0.295, 8.491, 20.954], [-3.709, 10.494, 20.959], [1.337, 4.628, 21.249], [-2.682, 6.635, 21.261], [0.0, 1.949, 21.255], [-4.017, 3.957, 21.26], [2.677, 7.302, 21.251], [-1.342, 9.312, 21.264], [-0.008, 6.973, 21.927], [-4.014, 8.975, 21.938], [-1.349, 4.295, 21.923], [-5.352, 6.293, 21.943], [-2.685, 1.618, 21.926], [-6.684, 3.62, 21.947], [1.634, 6.149, 22.212], [-2.378, 8.154, 22.233], [0.295, 3.474, 22.21], [-3.715, 5.473, 22.234], [-1.044, 0.796, 22.21], [-5.05, 2.802, 22.242], [-5.703, 8.145, 22.896], [-1.695, 6.138, 22.902], [-7.042, 5.464, 22.912], [-3.034, 3.462, 22.901], [-4.363, 10.824, 22.9], [-0.358, 8.82, 22.911], [0.319, 6.815, 23.579], [-3.693, 8.812, 23.594], [-1.017, 4.132, 23.575], [-5.038, 6.126, 23.6], [-2.366, 1.457, 23.582], [-6.371, 3.464, 23.616], [1.966, 5.99, 23.857], [-2.046, 7.992, 23.885], [0.625, 3.314, 23.854], [-3.386, 5.302, 23.887], [-0.724, 0.636, 23.856], [-4.722, 2.644, 23.9], [-0.703, 5.652, 24.564], [-4.727, 7.649, 24.578], [-2.049, 2.98, 24.573], [-6.096, 4.994, 24.629], [0.608, 8.339, 24.595], [-3.404, 10.332, 24.603]]}, "structure_relaxed_in_r2scan": {"lattice_angstrom": [[4.013, 8.027, 0.0], [-8.027, 4.013, 0.0], [-0.157, 4.318, 38.997]], "species": ["B", "B", "B", "B", "B", "B", "Fe", "Fe", "Fe", "Fe", "Fe", "Fe", "B", "B", "B", "B", "B", "B", "B", "B", "B", "B", "B", "B", "B", "B", "B", "B", "B", "B", "B", "B", "B", "B", "B", "B", "Fe", "Fe", "Fe", "Fe", "Fe", "Fe", "Ge", "Ge", "Ge", "Ge", "Fe", "Ge", "Ge", "Ge", "Ge", "Ge", "Ge", "Ge", "Ge", "Ge", "Ge", "Ge", "Ge", "Ge", "Ge", "Ge", "Ge", "Ge", "Ge", "Ge", "Ge", "Ge", "Ge", "Ge", "Ge", "Ge", "Ge", "Ge", "Ge", "Ge", "Ge", "Ge", "Ge", "Ge", "Ge", "Ge", "Ge", "Ge", "Ge", "Ge", "Ge", "Ge", "Ge", "Ge", "Ge", "Ge", "Ge", "Ge", "Ge", "Ge", "Ge", "Ge", "Ge", "Ge", "Ge", "Ge", "Ge", "Ge", "Ge", "Ge", "Ge", "Ge", "Ge", "Ge", "Ge", "Ge", "Ge", "Ge", "Ge", "Ge", "Ge", "Ge", "Ge", "Ge", "Ge", "Ge", "Fe", "Fe", "Fe", "Fe", "Fe", "Fe", "Fe", "B", "B", "B", "B", "B", "B", "B", "B", "B", "B", "B", "B", "B", "B", "B", "B", "B", "B", "B", "B", "B", "B", "B", "B", "Fe", "Fe", "Fe", "Fe", "Fe", "Fe", "B", "B", "B", "B", "B", "B", "B", "B", "B", "B", "B", "B", "B", "B", "B", "B", "B", "B", "B", "B", "B", "B", "B", "B", "Fe", "Fe", "Fe", "Fe", "Fe", "Fe", "B", "B", "B", "B", "B", "B", "B", "B", "B", "B", "B", "B", "B", "B", "B", "B", "B", "B", "B", "B", "B", "B", "B", "B", "Fe", "Fe", "Fe", "Fe", "Fe", "Fe", "B", "B", "B", "B", "B", "B", "B", "B", "B", "B", "B", "B", "B", "B", "B", "B", "B", "B", "B", "B", "B", "B", "B", "B", "Fe", "Fe", "Fe", "Fe", "Fe", "Fe", "B", "B", "B", "B", "B", "B", "B", "B", "B", "B", "B", "B", "B", "B", "B", "B", "B", "B"], "cartesian_positions_angstrom": [[-6.227, 4.157, -14.188], [-4.888, 6.833, -14.199], [-3.564, 9.519, -14.191], [-2.214, 2.141, -14.168], [-0.863, 4.818, -14.138], [0.489, 7.486, -14.125], [1.145, 2.138, -13.514], [2.499, 4.806, -13.516], [-2.872, 4.125, -13.509], [3.844, 7.5, -13.496], [-0.184, 9.503, -13.489], [-1.516, 6.824, -13.46], [1.846, 6.804, -12.766], [-4.849, 3.459, -12.728], [-3.485, 6.108, -12.728], [-0.802, 1.451, -12.721], [0.511, 4.141, -12.722], [-2.126, 8.81, -12.661], [-6.499, 4.297, -12.538], [-3.82, 9.654, -12.538], [-2.469, 2.259, -12.503], [-5.161, 6.971, -12.542], [-1.194, 4.969, -12.469], [0.184, 7.641, -12.421], [0.236, 2.632, -11.711], [1.53, 5.293, -11.711], [2.931, 7.967, -11.656], [-2.484, 7.288, -11.691], [-1.103, 9.935, -11.616], [-6.116, 5.812, -11.631], [-3.787, 4.58, -11.624], [-4.817, 8.449, -11.625], [-3.481, 11.157, -11.556], [-2.202, 3.778, -11.561], [0.49, 9.135, -11.518], [-0.788, 6.454, -11.496], [-4.243, 6.52, -10.956], [1.219, 7.153, -10.914], [-5.635, 3.876, -10.893], [-0.346, 4.439, -10.88], [-3.001, 9.206, -10.877], [-1.548, 1.868, -10.855], [-3.667, 2.81, -10.082], [2.659, 5.473, -9.863], [-2.093, 6.495, -9.777], [0.898, 1.847, -9.808], [3.759, 7.69, -9.79], [1.66, 8.31, -8.906], [-1.784, 4.185, -8.725], [-6.106, 3.136, -8.549], [-2.085, 8.592, -8.421], [-6.02, 7.692, -8.378], [-4.041, 4.047, -7.224], [3.82, 7.92, -7.248], [-0.03, 8.169, -7.097], [-3.986, 7.96, -6.986], [0.013, 4.025, -7.014], [0.034, 10.136, -5.661], [-3.992, 5.958, -5.644], [-4.064, 10.03, -5.679], [-0.012, 1.918, -5.734], [0.007, 6.094, -5.69], [2.007, 6.02, -4.257], [-2.007, 2.007, -4.257], [-2.007, 6.02, -4.257], [-2.007, 10.033, -4.257], [-6.02, 6.02, -4.257], [2.007, 8.027, -2.838], [-2.007, 4.013, -2.838], [-2.007, 8.027, -2.838], [-6.02, 4.013, -2.838], [-6.02, 8.027, -2.838], [-4.013, 8.027, -1.419], [0.0, 0.0, -1.419], [0.0, 4.013, -1.419], [0.0, 8.027, -1.419], [-4.013, 4.013, -1.419], [-4.013, 10.033, 0.0], [0.0, 2.007, 0.0], [0.0, 6.02, 0.0], [0.0, 10.033, 0.0], [-4.013, 6.02, 0.0], [-2.007, 6.02, 1.419], [-2.007, 10.033, 1.419], [-6.02, 6.02, 1.419], [2.007, 6.02, 1.419], [-2.007, 2.007, 1.419], [-2.007, 8.027, 2.838], [-6.02, 4.013, 2.838], [-6.02, 8.027, 2.838], [2.007, 8.027, 2.838], [-2.007, 4.013, 2.838], [0.0, 4.013, 4.257], [0.0, 8.027, 4.257], [-4.013, 4.013, 4.257], [-4.013, 8.027, 4.257], [0.0, 0.0, 4.257], [0.022, 6.056, 5.689], [0.0, 10.019, 5.717], [-4.05, 6.016, 5.619], [-3.989, 10.056, 5.734], [-0.013, 1.985, 5.638], [-2.063, 6.109, 6.99], [-6.044, 5.853, 7.023], [-1.968, 2.027, 7.09], [2.02, 6.18, 7.178], [-1.978, 10.003, 7.226], [-6.044, 7.943, 8.21], [-2.05, 4.122, 8.339], [-2.045, 7.928, 8.641], [-6.004, 3.968, 8.696], [2.151, 8.314, 8.855], [0.032, 4.363, 9.536], [-4.251, 8.0, 9.824], [-3.878, 3.923, 9.956], [-7.857, 4.246, 10.387], [-0.665, 7.065, 10.614], [0.812, 9.6, 10.788], [2.572, 5.833, 10.92], [-3.813, 6.008, 11.328], [-0.61, 2.871, 11.368], [-2.268, 9.831, 11.59], [0.456, 5.268, 11.629], [-2.836, 3.511, 12.418], [-5.649, 7.954, 12.496], [-0.458, 8.606, 12.467], [-4.151, 10.991, 12.474], [-7.082, 5.426, 12.486], [-1.714, 6.16, 12.537], [-2.445, 1.418, 13.012], [-1.028, 4.232, 13.08], [0.269, 6.742, 13.084], [-5.083, 6.113, 13.107], [-6.316, 3.473, 13.133], [-3.772, 8.907, 13.134], [1.892, 5.945, 13.114], [0.582, 3.375, 13.193], [-4.775, 2.622, 13.226], [-2.243, 8.052, 13.229], [-0.895, 0.713, 13.124], [-3.428, 5.331, 13.302], [0.59, 8.282, 14.009], [-2.054, 2.951, 14.029], [-6.094, 4.973, 14.047], [-4.692, 7.634, 14.059], [-3.444, 10.395, 14.126], [-0.75, 5.671, 14.099], [2.896, 7.203, 14.191], [-3.735, 3.776, 14.246], [1.654, 4.456, 14.284], [0.245, 1.804, 14.282], [-1.06, 9.126, 14.325], [-2.431, 6.512, 14.332], [0.983, 6.45, 15.045], [-1.733, 1.123, 15.042], [-0.357, 3.802, 15.047], [-4.383, 5.775, 15.062], [-5.705, 3.126, 15.09], [-3.056, 8.494, 15.098], [-2.352, 3.111, 15.703], [0.302, 8.46, 15.697], [-5.03, 7.792, 15.725], [-6.376, 5.118, 15.726], [-3.649, 10.466, 15.787], [-1.014, 5.792, 15.757], [1.376, 4.59, 15.944], [-2.657, 6.619, 15.982], [0.021, 1.917, 15.941], [-3.97, 3.92, 15.94], [2.726, 7.271, 15.904], [-1.318, 9.279, 15.975], [0.027, 6.95, 16.67], [-4.006, 8.95, 16.705], [-1.322, 4.265, 16.673], [-5.34, 6.275, 16.679], [-2.67, 1.589, 16.663], [-6.657, 3.612, 16.699], [1.686, 6.12, 16.926], [-2.345, 8.126, 16.967], [0.334, 3.438, 16.936], [-3.683, 5.442, 16.952], [-1.009, 0.761, 16.921], [-5.005, 2.774, 16.956], [-5.694, 8.126, 17.673], [-1.683, 6.12, 17.681], [-7.034, 5.457, 17.673], [-3.019, 3.446, 17.664], [-4.361, 10.81, 17.671], [-0.343, 8.796, 17.678], [0.31, 6.801, 18.339], [-3.702, 8.802, 18.362], [-1.028, 4.121, 18.341], [-5.039, 6.127, 18.346], [-2.369, 1.447, 18.333], [-6.375, 3.458, 18.361], [1.956, 5.978, 18.593], [-2.052, 7.98, 18.62], [0.618, 3.301, 18.6], [-3.393, 5.302, 18.612], [-0.726, 0.628, 18.589], [-4.73, 2.631, 18.614], [-0.71, 5.636, 19.312], [-4.728, 7.642, 19.318], [-2.052, 2.961, 19.307], [-6.067, 4.973, 19.318], [0.627, 8.313, 19.312], [-3.392, 10.323, 19.318], [1.644, 4.461, 19.579], [-2.367, 6.462, 19.594], [0.302, 1.786, 19.578], [-3.702, 3.787, 19.589], [2.977, 7.138, 19.576], [-1.026, 9.142, 19.592], [0.984, 6.463, 20.276], [-3.029, 8.469, 20.288], [-0.354, 3.784, 20.278], [-4.369, 5.794, 20.287], [-1.692, 1.112, 20.273], [-5.706, 3.118, 20.292], [-1.016, 5.788, 20.971], [-5.025, 7.792, 20.977], [-2.355, 3.114, 20.968], [-6.359, 5.116, 20.98], [0.322, 8.467, 20.971], [-3.682, 10.47, 20.978], [1.348, 4.607, 21.238], [-2.669, 6.614, 21.252], [0.013, 1.93, 21.24], [-4.008, 3.939, 21.248], [2.688, 7.284, 21.235], [-1.33, 9.294, 21.252], [0.01, 6.95, 21.945], [-3.999, 8.953, 21.955], [-1.33, 4.273, 21.945], [-5.335, 6.276, 21.96], [-2.666, 1.599, 21.943], [-6.67, 3.602, 21.966], [1.662, 6.124, 22.199], [-2.352, 8.131, 22.219], [0.324, 3.448, 22.204], [-3.692, 5.45, 22.222], [-1.014, 0.774, 22.197], [-5.025, 2.78, 22.232], [-5.709, 8.137, 22.889], [-1.692, 6.124, 22.896], [-7.044, 5.459, 22.897], [-3.038, 3.455, 22.887], [-4.37, 10.814, 22.883], [-0.357, 8.809, 22.894], [0.294, 6.813, 23.604], [-3.71, 8.811, 23.612], [-1.04, 4.128, 23.607], [-5.058, 6.128, 23.623], [-2.382, 1.46, 23.604], [-6.386, 3.462, 23.634], [1.954, 5.98, 23.86], [-2.05, 7.983, 23.884], [0.611, 3.307, 23.864], [-3.399, 5.292, 23.89], [-0.726, 0.629, 23.856], [-4.726, 2.635, 23.904], [-0.727, 5.646, 24.597], [-4.739, 7.648, 24.6], [-2.064, 2.978, 24.591], [-6.089, 4.986, 24.636], [0.604, 8.326, 24.602], [-3.407, 10.322, 24.606]]}}], "notes_on_the_results": {"notes": ["the chemical potentials given are in the middle of the range that the two crystals allow; the search could add or remove atoms at those, as if from a reservoir, and the interface energy includes what that gained; had the two crystals been their only source, with pure elements left over, the same cells would give about 1.9 J/m², or less if those elements reacted in turn"]}, "run_times": ["structure search with the learned potential PET-MAD, 5 runs (154 to 267 atoms): 1,176 to 2,597 s each on 16 vCPUs (AMD EPYC).", "r²SCAN relaxation in our DFT code (266 atoms): 768 s on 60 vCPUs (AMD EPYC).", "r²SCAN single point in our DFT code (266 atoms): 809 s on 60 vCPUs (AMD EPYC).", "r²SCAN relaxation in our DFT code (267 atoms): 630 s on 16 vCPUs (AMD EPYC).", "r²SCAN single point in our DFT code (267 atoms): 337 s on 60 vCPUs (AMD EPYC)."]}